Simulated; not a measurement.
{"formula": "Mg14ZnVO16", "space_group": "P4/mmm", "property": "electric field gradients and quadrupole couplings", "method": {"name": "r²SCAN+U (U = 1 eV on V)", "program": "dft", "known_error": "In our tests on 74 crystals, none a known magnet or with a U, 83 quadrupole couplings lay typically 10% from the measured ones, but small ones can be far off, and in four salts with nearly degenerate d orbitals Fe's Mössbauer splittings were mostly 1.6 to 3 times too large."}, "notes": ["The gradients are for atoms at rest. Vzz is the tensor's principal value of largest size. A coupling is the size of eQVzz/h, for the isotope's tabulated quadrupole moment Q (Stone, IAEA, INDC(NDS)-0833, 2021). A site's number counts its element's sites in the structure's order.", "The gradients are those of the magnetic state, whose order, uneven filling of the orbitals or slight distortion can give a site a gradient or an asymmetry that the structure's symmetry forbids. Where it makes a site's atoms differ, the largest is given. An NQR line leaves out the hyperfine field of that order, which would split it.", "The remaining notes are on the crystal's structure and ground state.", "In our tests on oxides, the gap in r²SCAN with a U missed measured ones by 0.5 eV on average, and was about as often too wide as too narrow.", "r²SCAN+U can choose the wrong magnetic order, or give one to a crystal that really has none."], "caution": "Some of these results are doubtful; see the notes after them.", "values": {"sites": {"Mg1": {"Vzz_1e21_V_per_m2": -0.28, "asymmetry": 0.48, "isotope": "25Mg", "quadrupole_coupling_size_MHz": 1.37, "highest_NQR_line_MHz": 0.394}, "Mg2": {"Vzz_1e21_V_per_m2": 0.135, "asymmetry": 0.58, "isotope": "25Mg", "quadrupole_coupling_size_MHz": 0.647, "highest_NQR_line_MHz": 0.184}, "Mg3": {"Vzz_1e21_V_per_m2": -0.05, "asymmetry": 0.26, "isotope": "25Mg", "quadrupole_coupling_size_MHz": 0.241, "highest_NQR_line_MHz": 0.071}, "Mg4": {"Vzz_1e21_V_per_m2": -0.038, "asymmetry": 0.23, "isotope": "25Mg", "quadrupole_coupling_size_MHz": 0.185, "highest_NQR_line_MHz": 0.055}, "Zn": {"Vzz_1e21_V_per_m2": -0.144, "asymmetry": 0.0, "isotope": "67Zn", "quadrupole_coupling_size_MHz": 0.426, "highest_NQR_line_MHz": 0.128}, "V": {"Vzz_1e21_V_per_m2": -0.88, "asymmetry": 0.0, "Vzz_axis": "along c (towards a neighbouring O)", "isotope": "51V", "quadrupole_coupling_size_MHz": 1.11, "highest_NQR_line_MHz": 0.237}, "O1": {"Vzz_1e21_V_per_m2": 3.65, "asymmetry": 0.0, "isotope": "17O", "quadrupole_coupling_size_MHz": 2.26, "highest_NQR_line_MHz": 0.677}, "O2": {"Vzz_1e21_V_per_m2": 1.72, "asymmetry": 0.0, "isotope": "17O", "quadrupole_coupling_size_MHz": 1.06, "highest_NQR_line_MHz": 0.319}, "O3": {"Vzz_1e21_V_per_m2": 0.153, "asymmetry": 0.81, "isotope": "17O", "quadrupole_coupling_size_MHz": 0.095, "highest_NQR_line_MHz": 0.026}, "O4": {"Vzz_1e21_V_per_m2": -0.108, "asymmetry": 0.93, "isotope": "17O", "quadrupole_coupling_size_MHz": 0.067, "highest_NQR_line_MHz": 0.018}, "O5": {"Vzz_1e21_V_per_m2": 1.68, "asymmetry": 0.06, "isotope": "17O", "quadrupole_coupling_size_MHz": 1.04, "highest_NQR_line_MHz": 0.312}, "O6": {"Vzz_1e21_V_per_m2": 0.92, "asymmetry": 0.08, "isotope": "17O", "quadrupole_coupling_size_MHz": 0.571, "highest_NQR_line_MHz": 0.171}}}, "structure": {"cell": {"a": 8.436, "c": 4.22}, "sites": [["Mg", "2e", 0, 0.5, 0.5], ["Mg", "4k", 0.2494, 0.2494, 0.5], ["Mg", "4l", 0.2499, 0, 0], ["Mg", "4n", 0.249, 0.5, 0], ["Zn", "1b", 0, 0, 0.5], ["V", "1d", 0.5, 0.5, 0.5], ["O", "1a", 0, 0, 0], ["O", "1c", 0.5, 0.5, 0], ["O", "2f", 0, 0.5, 0], ["O", "4j", 0.2499, 0.2499, 0], ["O", "4m", 0.2525, 0, 0.5], ["O", "4o", 0.2454, 0.5, 0.5]], "relaxed_in": "r²SCAN+U (U = 1 eV on V)", "starting_structure": "a calculated one from the Materials Project"}, "ground_state": {"method": "r²SCAN+U", "program": "dft", "energy_above_hull_meV_per_atom": 25, "magnetic_order": "antiferromagnetic"}, "notes_on_the_results": {"notes": ["By Löwdin's projections, V's d orbitals hold 3.72 electrons, and dxy + dx²−y² − (dxz + dyz)/2 − dz² is −0.01, with z along the axis of Vzz. These counts move charge from anions to cations, so they compare only between sites with like neighbours, and to about 0.03 electron. A positive imbalance makes Vzz more positive, but uneven p orbitals, which aren't counted, often outweigh it.", "Where the asymmetry is near 1, Vzz's sign and axis say little."]}, "run_times": {"this_property": ["r²SCAN+U single point with electric field gradients (64 atoms, 90 k-points, spin-polarised): 48 s on 16 vCPUs (AMD EPYC).", "r²SCAN+U single point (64 atoms, 90 k-points, spin-polarised): 65 s on 16 vCPUs (AMD EPYC).", "Together these used 30 vCPU-minutes."]}}